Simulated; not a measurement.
{"formula": "AlF3", "space_group": "Pm-3m", "property": "a calculation that gave no result", "of": {"calculation": "band gap's change with temperature"}, "method": {"name": "the non-adiabatic theory of Allen, Heine and Cardona, with r²SCAN's electrons and harmonic phonons from displaced atoms in a supercell", "program": "VASP 6.6.1, and our DFT code for the ground state and the response to a field"}, "notes": ["The remaining notes are on the crystal's structure and ground state.", "A real form can lie above another if it is made at high pressure or temperature. DFT can also misrank two forms, as r²SCAN puts rutile above anatase, and hcp Co above bcc.", "The gap of a halide in r²SCAN is typically 25 to 35% too narrow, by our tests."], "structure": {"cell": {"a": 3.596}, "sites": [["Al", "1a", 0, 0, 0], ["F", "3d", 0.5, 0, 0]], "relaxed_in": "r²SCAN", "starting_structure": "a calculated one from the Materials Project"}, "ground_state": {"method": "r²SCAN", "program": "our DFT code", "energy_above_hull_meV_per_atom": 10, "magnetic_order": "none"}, "notes_on_the_results": {"notes": ["In r²SCAN it has an imaginary phonon, of 8i meV, away from Γ, so there are no harmonic vibrations to average over. So soft a mode depends on the functional and the meshes, and needn't mean that the crystal distorts. That phonon's wave vector is (0.5, 0.5, 0.5), in the reciprocal axes of the cell that is given.", "The remaining notes are on the crystal's structure and ground state.", "The crystal's relaxation began in space group P321 with 12 atoms in the primitive cell, and ended within 0.03 Å of the higher symmetry of space group Pm-3m.", "The crystal lies 10 meV per atom above another structure of this formula, a measured one (COD 1000467) in space group R-3c."]}, "run_times": {"this_calculation": ["Our DFT code, r²SCAN single point (4 atoms, 256 k-points): 4 s on 4 vCPUs (AMD EPYC).", "Our DFT code, r²SCAN DFPT permittivity and Born charges with their ground state (4 atoms, 256 k-points, further k-points of its own for the field's response): 5 s on 4 vCPUs (AMD EPYC).", "The learned potential PET-OMAD, relaxation, and quasi-harmonic phonons in supercells (4-atom unit cell): 69 s on 4 vCPUs (AMD EPYC).", "The learned potential PET-MAD, relaxation, and quasi-harmonic phonons in supercells (4-atom unit cell): 87 s on 4 vCPUs (AMD EPYC)."]}}